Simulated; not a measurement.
{"formula": "C16H11N2OP", "space_group": "P-1", "property": "band gap", "method": {"name": "HSE06, without phonons or spin–orbit coupling, but for the values that name the coupling", "program": "dft", "known_error": ""}, "notes": ["Coordinates of k are in the reciprocal axes of the conventional cell."], "values": {"band_gap_eV": 3.94, "gap_type": "direct", "valence_top_at": "zone-boundary point k = (0.5, 0, 0)", "conduction_bottom_at": "zone-boundary point k = (0.5, 0, 0)", "least_direct_gap_eV": 3.94, "band_gap_with_spin_orbit_eV": 3.94}, "structure": {"cell": {"a": 7.412, "b": 9.492, "c": 9.884, "alpha": 88.56, "beta": 72.66, "gamma": 68.55}, "sites": [["C", "2i", 0.0021, 0.2005, 0.0414], ["C", "2i", 0.0861, 0.6764, 0.0286], ["C", "2i", 0.1302, 0.1402, 0.5274], ["C", "2i", 0.1449, 0.2775, 0.4848], ["C", "2i", 0.1856, 0.6716, 0.7374], ["C", "2i", 0.2295, 0.5448, 0.9459], ["C", "2i", 0.2231, 0.0655, 0.6258], ["C", "2i", 0.2526, 0.3408, 0.5398], ["C", "2i", 0.2791, 0.542, 0.7972], ["C", "2i", 0.3374, 0.3727, 0.1341], ["C", "2i", 0.3292, 0.1292, 0.6834], ["C", "2i", 0.3451, 0.4029, 0.995], ["C", "2i", 0.3439, 0.267, 0.6407], ["C", "2i", 0.3978, 0.848, 0.0835], ["C", "2i", 0.4659, 0.2303, 0.1551], ["C", "2i", 0.4807, 0.2901, 0.8838], ["H", "2i", 0.0436, 0.6856, 0.1438], ["H", "2i", 0.0435, 0.0939, 0.4838], ["H", "2i", 0.0707, 0.3353, 0.4088], ["H", "2i", 0.117, 0.0956, 0.9809], ["H", "2i", 0.2256, 0.6751, 0.6225], ["H", "2i", 0.208, 0.9601, 0.6613], ["H", "2i", 0.24, 0.4569, 0.2237], ["H", "2i", 0.2664, 0.4466, 0.5037], ["H", "2i", 0.2884, 0.9381, 0.1658], ["H", "2i", 0.3951, 0.073, 0.7639], ["H", "2i", 0.4658, 0.2024, 0.2623], ["P", "2i", 0.471, 0.3598, 0.7133], ["O", "2i", 0.336, 0.6381, 0.3883], ["N", "2i", 0.0454, 0.7987, 0.8168], ["N", "2i", 0.4057, 0.8779, 0.9493]], "relaxed_in": "r²SCAN+rVV10", "starting_structure": "a measured one from the Crystallography Open Database"}, "ground_state": {"method": "r²SCAN+rVV10", "program": "dft", "energy_above_hull_meV_per_atom": 241, "band_gap_eV": 2.99, "magnetic_order": "none"}, "notes_on_the_results": {"notes": ["The valence bands are as high at the zone-boundary point k = (0.5, 0.5, 0.5), to within 0.01 eV.", "Spin–orbit coupling doesn't change the gap in r²SCAN on this structure, and so is taken not to change HSE06's.", "The remaining notes are on the crystal's structure and ground state.", "Its volume ends 6% smaller than in the measured structure from which it began. The calculation leaves out thermal and zero-point expansion."]}, "run_times": {"this_property": ["HSE06 single point with band energies (62 atoms, 18 k-points, bands at 6 k-points): 32 s on 32 vCPUs (AMD EPYC).", "r²SCAN single point, 2 runs (62 atoms): 9 s (18 k-points) and 22 s (75 k-points) on 16 vCPUs (AMD EPYC).", "r²SCAN single point with band energies, 3 runs (62 atoms, 18 k-points): from 13 s (bands at 15 k-points) to 26 s (bands at 78 k-points) on 16 vCPUs (AMD EPYC), summing to 59 s.", "r²SCAN+SOC single point with band energies (62 atoms, 18 k-points, with a search for the band edges over many further k-points): 30 s on 16 vCPUs (AMD EPYC).", "Together these used 49 vCPU-minutes.", "Of these, the runs added for a study of the band edges with spin–orbit coupling (methods run: r²SCAN, r²SCAN+SOC) used 32 vCPU-minutes.", "A calculation may also rest on runs that weren't added for it."]}}